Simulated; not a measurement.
{"formula": "Mg2InTaN4", "space_group": "I-42m", "property": "infrared spectrum", "method": {"name": "r²SCAN, from the harmonic vibrations at Γ and the Born charges", "program": "dft", "known_error": "In our tests of r²SCAN on 200 measured infrared and Raman lines of 41 crystals, half of the frequencies were within 1.6% and nine in ten within 7%, soft ones worst, but no intensity was compared with a measurement."}, "notes": ["By symmetry, the optical modes are 2A1 + 2B1, seen in Raman spectra alone; 4B2 + 6E, seen in both Raman and infrared spectra; and A2, seen in neither.", "Only a few kinds of bond are examined in naming a mode's motion, so it may also stretch others.", "The lines are at their harmonic, transverse frequencies. Stability away from Γ wasn't calculated. Intensities are areas, averaged over directions and for a mole of the formula as it's written. A relative one has the largest as 100, and is null where symmetry forbids the line. Brackets give the direction of the field that is absorbed. Only the main shares of the kinetic energy are given.", "The values leave out spin–orbit coupling.", "The remaining notes are on the crystal's structure and ground state.", "The gap in r²SCAN is typically 20 to 30% too narrow, by our tests."], "structure": {"cell": {"a": 4.803, "c": 9.515}, "sites": [["Mg", "4d", 0, 0.5, 0.25], ["In", "2a", 0, 0, 0], ["Ta", "2b", 0, 0, 0.5], ["N", "8i", 0.2306, 0.2306, 0.3781]], "relaxed_in": "r²SCAN", "starting_structure": "a calculated one from the Alexandria database"}, "values": {"infrared_active_lines": 10, "strongest_line_cm-1": 644, "its_intensity_km_per_mol": 4013, "total_intensity_km_per_mol": 7944, "highest_polar_longitudinal_frequency_cm-1": 786, "lines": [{"frequency_cm-1": 145, "symmetry": "B2 (∥ c)", "relative_intensity": 0, "raman_active": true, "kinetic_energy": "In 63%, Ta 35%"}, {"frequency_cm-1": 174, "symmetry": "E (⊥ c)", "relative_intensity": 3, "raman_active": true, "kinetic_energy": "In 64%, Ta 15%"}, {"frequency_cm-1": 235, "symmetry": "E (⊥ c)", "relative_intensity": 0, "raman_active": true, "kinetic_energy": "Mg 52%, Ta 31%, N 17%"}, {"frequency_cm-1": 297, "symmetry": "B1", "relative_intensity": null, "raman_active": true, "kinetic_energy": "Mg 89%"}, {"frequency_cm-1": 344, "symmetry": "E (⊥ c)", "relative_intensity": 1, "raman_active": true, "kinetic_energy": "Mg 92%"}, {"frequency_cm-1": 355, "symmetry": "B2 (∥ c)", "relative_intensity": 3, "raman_active": true, "kinetic_energy": "Mg 76%"}, {"frequency_cm-1": 470, "symmetry": "A2", "relative_intensity": null, "raman_active": false, "kinetic_energy": "N 100%"}, {"frequency_cm-1": 477, "symmetry": "E (⊥ c)", "relative_intensity": 8, "raman_active": true, "kinetic_energy": "N 89%"}, {"frequency_cm-1": 479, "symmetry": "E (⊥ c)", "relative_intensity": 31, "raman_active": true, "kinetic_energy": "N 73%, Mg 27%"}, {"frequency_cm-1": 489, "symmetry": "B2 (∥ c)", "relative_intensity": 27, "raman_active": true, "kinetic_energy": "N 84%"}, {"frequency_cm-1": 542, "symmetry": "B1", "relative_intensity": null, "raman_active": true, "kinetic_energy": "N 89%"}, {"frequency_cm-1": 563, "symmetry": "A1", "relative_intensity": null, "raman_active": true, "kinetic_energy": "N 100%"}, {"frequency_cm-1": 644, "symmetry": "E (⊥ c)", "relative_intensity": 100, "raman_active": true, "kinetic_energy": "N 92%", "motion": "stretches Ta–N"}, {"frequency_cm-1": 667, "symmetry": "B2 (∥ c)", "relative_intensity": 23, "raman_active": true, "kinetic_energy": "N 93%", "motion": "stretches Ta–N"}, {"frequency_cm-1": 817, "symmetry": "A1", "relative_intensity": null, "raman_active": true, "kinetic_energy": "N 100%", "motion": "stretches Ta–N"}]}, "ground_state": {"method": "r²SCAN", "program": "dft", "energy_above_hull_meV_per_atom": 66, "magnetic_order": "none"}, "notes_on_the_results": {"notes": ["The Born charges, as means over directions and each element's atoms, are 2.03 for Mg, 2.98 for In, 3.27 for Ta and −2.58 for N. A line's dipole needn't follow from the mean Born charges, since their principal values run from 1.82 to 3.57 for In, from 2.43 to 3.70 for Ta and from −4.05 to −1.78 for N."]}, "run_times": {"this_property": ["r²SCAN DFPT Γ-point phonons, permittivity and Born charges with their ground state (8 atoms, 128 k-points, further k-points of its own for the field's response): 28 s on 16 vCPUs (Intel Xeon)."]}}